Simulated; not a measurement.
{"fragment": "Ni(CH3NC(CH3)NCH2)(Me-amd)", "formula": "NiC8H17N4", "abbreviations": {"Me-amd": "N,N'-dimethylacetamidinate, C4H9N2"}, "face": "Ni₂Al₃(10-11)", "about": "Part of a network of reactions for the thermal atomic layer deposition of Ni2Al3 on itself. The slab was cut from the crystal at rev-vdW-DF2's lattice (a = 4.023, c = 4.895 Å), and is 8.5 Å thick, with its lowest 56% of atoms held and Al outermost. In rev-vdW-DF2 it had the lowest surface energy of 27 endings of 9 low-index faces that aren't polar, each in its smallest cell, at chemical potentials midway between those of the film's equilibria with its two neighbouring solids. In rev-vdW-DF2's tests of this slab with Cl, CO and an adatom, a finer k-mesh than the energies' moved an energy of adsorption by up to 0.01 eV (0.9%), a wider cell (where the site was the same) by 0.01 eV (0.9%), and more held layers by 0.04 eV (2.9%), where the percentages are of those energies' mean size.", "method": "Plane-wave PAW DFT. rev-vdW-DF2 made the structures and vibrations, from starts that learned potentials proposed, and r²SCAN+rVV10, optB88-vdW and RPBE are single points on those structures. optB88-vdW is close kin to rev-vdW-DF2, so their agreement shows little, and RPBE has no dispersion, so it binds large fragments too weakly. A star marks what is adsorbed. Each fragment is alone in its cell on a clean face, where a film that grows is crowded and rough. Energies are electronic, with no zero-point energy unless they say so. The slab is Al96Ni48, with its lowest 80 atoms held, in a cell of 1.93 nm² by 27.5 Å, with a dipole correction. Its k-mesh is 2×2 shifted for structures and 3×3 for energies, which are extrapolated from a Gaussian smearing of 0.2 eV. Each energy had a search for lower electronic states. rev-vdW-DF2's also tested for a magnet, and the other methods have spin only where it found one. Free molecules and solids were relaxed in rev-vdW-DF2 too, in cells and meshes of their own, and each method has one cutoff for them and the slab. Atoms count as bonded within 1.22 times the sum of their covalent radii plus 0.1 Å, and hollows of different stacking aren't told apart. Wavenumbers are with the slab held still, so by the reduced mass the stretch of a bond to one of its atoms is too low, by up to about half where that atom is much the lighter.", "search": "The learned potential PET-MAD relaxed 112 starts, which were made by docking it at random sites. It then tried 96 changes to the lowest. Another learned potential relaxed 144 more starts. DFT relaxed 4 of the proposed structures.", "known_errors": ["Against 9 binding energies of H, O and small molecules on Ru, Rh and Ir, derived from measurements, the mean absolute error was 0.33 eV (29% of the mean size) in rev-vdW-DF2, 0.49 (43%) in r²SCAN+rVV10, 0.33 (29%) in optB88-vdW and 0.29 (25%) in RPBE. In rev-vdW-DF2, all of them were too strong. RPBE's error is mostly that of NH₃ and two alkanes, which it binds too weakly or not at all. In rev-vdW-DF2, 7 differences between them of over 0.2 eV (0.61 on average) were 25% off, and 100% had the right sign. So rev-vdW-DF2 missed our pass mark (0.2 eV and 25%, with differences under 50% off and 85% right in sign). Trends between faces are barely tested. No measured case had a halogen, a precursor or a large ligand, or was on Mo or a compound.", "In all 26 whole reactions that were checked against tabulated enthalpies (of metal halides, carbonyls and RuO₄), all four methods put the way from the gaseous precursor to the film too far uphill, by a mean 1.6 to 1.9 eV a molecule (47% to 57% of the mean size). Their spread doesn't show this error, and how it's shared among the steps is unknown.", "A random 75 early fragments were searched again, about three times as hard and from another seed. In rev-vdW-DF2 that found a state over 0.1 eV lower (3% of a mean formation energy) in 6 of them, by at most 0.8 eV. The larger ones among them had had about 50 to 65 starts on PET-MAD, where later ones have 112."], "first_starts_that_became_something_else_on_PET-MAD": {"Ni(CH3NC(CH3)NCH2)* + Me-amd*": 3, "Ni(cyclo[C(CH3)(NCH3)C(CH3)(NCH3)N(CH2)N(CH3)])*": 1, "Ni(Me-amd)* + CH3NC(CH3)NCH2*": 1}, "formation_energy_eV": {"reaction": "Ni(solid) + 8 CH4(g) + 4 NH3(g) → Ni(CH3NC(CH3)NCH2)(Me-amd)* + 13.5 H2(g)", "rev-vdW-DF2": 4.78, "r²SCAN+rVV10": 5.91, "optB88-vdW": 4.33, "RPBE": 8.76, "range": "4.43 eV, 75% of their mean size (1.58 eV without RPBE)", "signs": "agree"}, "in_rev-vdW-DF2": {"bonded": "Ni to 4 Al; C to 1 Al (×2); N to 1 Al (×2); N to 2 Al", "bonds_to_the_slab_Å": {"Ni1–Al(s)": [2.34, 2.36, 2.38, 2.45], "C2–Al(s)": [2.04], "N5–Al(s)": [1.93], "N20–Al(s)": [1.98], "C21–Al(s)": [2.13], "N26–Al(s)": [1.95, 2.1]}, "own_bonds_Å": {"C2–N5": 1.47, "N5–C6": 1.36, "C6–C7": 1.5, "Ni1–N11": 1.95, "C6–N11": 1.32, "N11–C12": 1.45, "Ni1–N20": 2.11, "C16–N20": 1.46, "N20–C21": 1.51, "C21–C22": 1.52, "C21–N26": 1.51, "N26–C27": 1.48}, "bader_charge_e": -4.76, "bader_charges_e": {"Ni1": -1.23, "C2": -0.29, "N5": -1.37, "C6": 1.01, "C7": 0.01, "N11": -1.14, "C12": 0.35, "C16": 0.32, "N20": -1.24, "C21": 0.0, "C22": 0.02, "N26": -1.45, "C27": 0.3}, "work_function_eV": {"clean": 3.88, "with_it": 3.44}, "largest_move_of_a_slab_atom_Å": 0.45, "poses_and_their_eV_above_it_on_the_structures_mesh": [["Ni to 4 Al; C to 1 Al (×2); N to 1 Al (×2); N to 2 Al", 0.0], ["Ni to 4 Al; C to 1 Al; N to 1 Al; N to 2 Al", 0.13], ["Ni to 4 Al and 1 Ni; C to 1 Al; N to 1 Al (×3)", 0.26], ["Ni to 4 Al; C to 1 Al; N to 1 Al (×3)", 0.3]], "structure_Å": "Ni1 0.00 0.00 1.51; C2 -4.03 1.15 2.08; H3 -4.32 0.34 2.79; H4 -4.55 2.07 2.42; N5 -2.57 1.32 2.04; C6 -1.83 1.36 3.18; C7 -2.43 1.85 4.47; H8 -3.45 2.23 4.32; H9 -1.81 2.64 4.90; H10 -2.48 1.03 5.21; N11 -0.58 0.98 3.10; C12 0.32 1.16 4.23; H13 0.39 2.22 4.55; H14 0.03 0.56 5.10; H15 1.33 0.85 3.93; C16 -1.88 -1.99 2.81; H17 -2.55 -1.13 2.63; H18 -2.48 -2.91 2.70; H19 -1.54 -1.93 3.86; N20 -0.77 -1.94 1.87; C21 0.12 -3.15 1.87; C22 0.05 -3.99 3.14; H23 -0.94 -4.43 3.28; H24 0.31 -3.43 4.06; H25 0.76 -4.83 3.05; N26 1.53 -2.73 1.57; C27 2.33 -2.37 2.76; H28 2.55 -3.25 3.40; H29 1.82 -1.61 3.37; H30 3.30 -1.95 2.43; Al(s) -1.10 -1.46 -0.02; Al(s) 0.98 1.54 0.05; Al(s) -1.74 1.22 0.30; Al(s) 1.55 -1.17 0.16; Al(s) -4.60 0.74 0.16; Al(s) -0.59 -4.19 0.14; Al(s) 2.23 -3.80 0.11"}, "run_times": ["a search for a fragment's poses with the learned potential PET-MAD (174 atoms): 1,760 s on 16 vCPUs (AMD EPYC).", "relaxations with a learned potential, and not DFT (174 atoms): 53 s on one shared H100.", "rev-vdW-DF2 relaxation of a slab, 5 runs (144 to 174 atoms): 128 to 2,026 s each on 16 vCPUs (AMD EPYC, Intel Xeon).", "rev-vdW-DF2 single point on a slab, with a search for lower electronic states, 2 runs (144 atoms): 99 to 707 s each on 16 vCPUs (AMD EPYC, Intel Xeon).", "r²SCAN+rVV10 single point on a slab, with a search for lower electronic states, 2 runs (144 to 174 atoms): 365 to 380 s each on 16 vCPUs (AMD EPYC, Intel Xeon).", "optB88-vdW single point on a slab, with a search for lower electronic states, 2 runs (144 to 174 atoms): 102 to 241 s each on 16 vCPUs (AMD EPYC, Intel Xeon).", "RPBE single point on a slab, with a search for lower electronic states, 2 runs (144 to 174 atoms): 76 to 109 s each on 16 vCPUs (AMD EPYC).", "a run of the DFT code that needed more memory (174 atoms): 1,257 s on 16 vCPUs (Intel Xeon).", "rev-vdW-DF2 single point on a slab, with a search for lower electronic states (174 atoms): 358 s on 32 vCPUs (AMD EPYC).", "rev-vdW-DF2 force constants of an adsorbate by finite differences in the DFT code, 5 runs (174 atoms): 1,255 to 5,918 s each on 16 vCPUs (AMD EPYC, Intel Xeon)."]}